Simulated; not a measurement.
{"step": "CH3CHNCH3* → CH3CNCH3* + H*", "face": "ScSi(010)", "about": "Part of a network of reactions for the thermal atomic layer deposition of ScSi on itself. The slab was cut from the crystal at rev-vdW-DF2's lattice (a = 3.975, b = 9.870, c = 3.658 Å), and is 7.6 Å thick, with its lowest 50% of atoms held and Sc and Si outermost. In rev-vdW-DF2 it had the lowest surface energy of 26 endings of 9 low-index faces that aren't polar, each in its smallest cell, at chemical potentials midway between those of the film's equilibria with its two neighbouring solids. In rev-vdW-DF2's tests of this slab with Cl, CO and an adatom, a finer k-mesh than the energies' moved an energy of adsorption by up to 0.01 eV (0.6%), a wider cell (where the site was the same) by 0.007 eV (0.3%), and more held layers by 0.02 eV (1.1%), where the percentages are of those energies' mean size. Its low work function can bring the program's warning of density in the vacuum, but 7.5 Å more vacuum moved the energies of HN(CH₃)₂, CH₃ and Br by at most 0.001 eV (0.1% of their binding).", "method": "Plane-wave PAW DFT in our DFT code. rev-vdW-DF2 made the structures and vibrations, from starts that learned potentials proposed, and r²SCAN+rVV10, optB88-vdW and RPBE are single points on those structures. optB88-vdW is close kin to rev-vdW-DF2, so their agreement shows little, and RPBE has no dispersion, so it binds large fragments too weakly. A star marks what is adsorbed. Each fragment is alone in its cell on a clean face, where a film that grows is crowded and rough. Energies are electronic, with no zero-point energy unless they say so. The slab is Sc32Si32, with its lowest 32 atoms held, in a cell of 1.16 nm² by 25 Å, with a dipole correction. Its k-mesh is 2×2 shifted for structures and 3×3 for energies, which are extrapolated from a Gaussian smearing of 0.2 eV. Each energy had a search for lower electronic states. rev-vdW-DF2's also tested for a magnet, and the other methods have spin only where it found one. Wavenumbers are with the slab held still, so by the reduced mass the stretch of a bond to one of its atoms is too low, by up to about half where that atom is much the lighter. Reactants and products are each at their lowest found, and apart, from runs that aren't among those timed here. Free molecules and solids were relaxed in rev-vdW-DF2 too, in cells and meshes of their own, and each method has one cutoff for them and the slab. Atoms count as bonded within 1.22 times the sum of their covalent radii plus 0.1 Å, and hollows of different stacking aren't told apart.", "search": "The learned potential PET-MAD began 18 scans and 40 guesses with the bonds half made, and refined the lowest, which it also tried at 24 other places. Another learned potential climbed from 32 copies of the lowest tops. DFT tried 2 of the lowest paths, and a lower one may exist. Moves between sites and conformers are taken to be faster than the step. One calculator jumped between all these structures, which is the likely cause of any warning on its trajectory's energy.", "known_errors": ["Against 15 barriers of small molecules on Ru, Rh, Ir and NiAl, derived from measurements (three are those of functionals that match molecular beams, one of them RPBE), the mean absolute error was 0.41 eV (46% of the mean size) in rev-vdW-DF2, 0.50 (55%) in r²SCAN+rVV10, 0.35 (39%) in optB88-vdW and 0.16 (18%) in RPBE. On average rev-vdW-DF2 put the 7 from the gas 0.56 eV (77%) too low, the 5 splittings on the surface 0.29 eV (31%) too low and the 3 recombinations 0.28 eV (22%) too high. In rev-vdW-DF2, 29 differences between them of over 0.2 eV (0.87 on average) were 58% off, and 86% had the right sign. So rev-vdW-DF2 missed our pass mark (0.2 eV and 25%, with differences under 50% off and 85% right in sign). RPBE met it. Trends between faces are barely tested. No measured case had a halogen, a precursor or a large ligand, or was on Mo or a silicide.", "A random 162 steps were searched again on PET-MAD alone, about three times as hard and from another seed. In rev-vdW-DF2 its top was over 0.1 eV lower (about 14% of a typical barrier) in 24, and that much higher in 11. Only 10 of the lower ones were converged saddles that lead to the products, and those were at most 0.5 eV lower.", "As a test of the program alone, VASP made r²SCAN+rVV10 single points on the same structures for 1099 steps of smaller fragments without spin. Its barriers differed from our DFT code's by a mean 0.004 eV (0.6% of their mean size), and by at most 0.03."], "outcome": "The top is a saddle that was converged on DFT's forces, with a negative curvature along its mode. DFT relaxations from its two sides gave the structures before and after it. Those could stop at 0.05 eV/Å, so either may be a shelf and no true minimum.", "top_above_the_reactants_eV": {"rev-vdW-DF2": 0.64, "r²SCAN+rVV10": 0.69, "optB88-vdW": 0.64, "RPBE": 0.72, "range": "0.08 eV, 12% of their mean size (0.05 eV without RPBE)"}, "top_above_the_free_molecule_eV": {"rev-vdW-DF2": -0.92, "r²SCAN+rVV10": -0.97, "optB88-vdW": -1.02, "RPBE": 0.04, "range": "1.06 eV, 144% of their mean size (0.10 eV without RPBE)", "signs": "differ, but only by RPBE's"}, "reaction_energy_eV": {"rev-vdW-DF2": 0.0, "r²SCAN+rVV10": -0.01, "optB88-vdW": -0.03, "RPBE": -0.01, "range": "0.03 eV, of values near zero (0.03 eV without RPBE)", "signs": "too near zero to tell"}, "rates": {"about": "By transition-state theory, at kT/h over the highest in free energy of the top and the two sides, with no tunnelling, diffusion or count of equivalent paths. Where two fragments meet, a constant is per site, and is to be multiplied by both coverages. The adsorbate's atoms vibrate harmonically on a rigid slab, with imaginary modes and those under 50 cm⁻¹ raised to that, which understates the entropy of what is loosely bound.", "°C": [200, 300, 400], "forward": {"rev-vdW-DF2_zero_point_change_to_the_top_eV": -0.13, "rev-vdW-DF2_prefactor_over_the_top_at_300_°C_per_s": "9.1e+12", "log10_rate_constant_per_s": {"rev-vdW-DF2": [7.5, 8.5, 9.3], "r²SCAN+rVV10": [7.0, 8.1, 8.9], "optB88-vdW": [7.5, 8.5, 9.2], "RPBE": [6.6, 7.8, 8.6], "range": [0.9, 0.7, 0.7], "range_without_RPBE": [0.5, 0.4, 0.4]}}, "backward": {"rev-vdW-DF2_zero_point_change_to_the_top_eV": -0.02, "rev-vdW-DF2_prefactor_over_the_top_at_300_°C_per_s": "2.1e+12", "log10_rate_constant_per_s": {"rev-vdW-DF2": [5.7, 6.9, 7.7], "r²SCAN+rVV10": [5.1, 6.4, 7.3], "optB88-vdW": [5.4, 6.6, 7.5], "RPBE": [4.8, 6.1, 7.1], "range": [0.9, 0.8, 0.6], "range_without_RPBE": [0.6, 0.5, 0.4]}}, "from_the_gas": {"about": "Of an ideal gas that is trapped at every collision, and then either leaves or takes this step, on 15 sites a nm².", "collisions_per_site_and_s_at_10_Pa": [11000.0, 9700.0, 9000.0], "log10_chance_per_collision": {"rev-vdW-DF2": [0.0, 0.0, 0.0], "r²SCAN+rVV10": [0.0, 0.0, 0.0], "optB88-vdW": [0.0, 0.0, 0.0], "RPBE": [-3.6, -3.7, -3.7], "range": [3.6, 3.7, 3.7], "range_without_RPBE": [0.0, 0.0, 0.0]}}}, "in_rev-vdW-DF2": {"apart": {"CH3CHNCH3*": "C to 1 Sc; C to 2 Sc; N to 1 Sc", "CH3CNCH3*": "C to 1 Sc; C to 2 Sc; N to 1 Sc", "H*": "H to 2 Sc"}, "along_the_path": {"before": {"eV_against_the_top_on_the_structures_mesh": -0.51, "parting_C5–H6_Å": 1.16, "bonded": "C to 1 Sc; C to 2 Sc; H to 1 Sc; N to 1 Sc"}, "top": {"eV_against_the_top_on_the_structures_mesh": 0.0, "parting_C5–H6_Å": 1.76, "bonded": "C to 1 Sc; C to 2 Sc; H to 1 Sc; N to 1 Sc"}, "after": {"eV_against_the_top_on_the_structures_mesh": -0.24, "parting_C5–H6_Å": 2.71, "bonded": "C to 2 Sc; H to 2 Sc; N to 1 Sc"}}, "at_the_top": {"bonds_to_the_slab_Å": {"C1–Sc(s)": [2.79], "C5–Sc(s)": [2.25, 2.61], "H6–Sc(s)": [1.99], "N7–Sc(s)": [2.13]}, "own_bonds_Å": {"C1–C5": 1.52, "C5–N7": 1.33, "N7–C8": 1.46}, "bader_charge_e": -1.19, "bader_charges_e": {"C1": -0.02, "C5": 0.19, "N7": -1.24, "C8": 0.33}, "work_function_eV": {"clean": 2.93, "with_it": 2.88}, "d_band_centre_of_the_bonded_atoms_when_clean_eV": 1.38, "largest_move_of_a_slab_atom_Å": 0.29, "wavenumbers_cm-1": "733i 57 117 128 138 177 225 244 279 315 498 621 692 854 934 1001 1034 1062 1135 1158 1330 1347 1386 1413 1434 1441 1459 2813 2887 2923 2937 2977 3002", "structure_Å": "C1 0.00 0.00 2.80; H2 0.36 1.02 3.03; H3 0.88 -0.57 2.41; H4 -0.28 -0.50 3.74; C5 -1.15 0.07 1.81; H6 -1.34 -1.66 1.48; N7 -2.28 0.68 2.14; C8 -2.63 0.98 3.52; H9 -3.57 1.55 3.54; H10 -1.86 1.59 4.03; H11 -2.77 0.06 4.10; Sc(s) 0.01 -0.97 0.18; Sc(s) -2.60 1.53 0.21"}}, "notes": ["No barrier was sought between the gas and its adsorbed state."], "run_times": ["a search for a fragment's poses with the learned potential PET-MAD (75 atoms): 458 s on 16 vCPUs (AMD EPYC).", "a search for a step's saddles with the learned potential PET-MAD (75 atoms): 525 s on 16 vCPUs (AMD EPYC).", "rev-vdW-DF2 search for a saddle and its ends in our DFT code, with the learned potential PET-MAD choosing the steps (75 atoms): 551 s on 16 vCPUs (AMD EPYC).", "rev-vdW-DF2 relaxation of a slab in our DFT code (64 atoms): 66 s on 16 vCPUs (Intel Xeon).", "rev-vdW-DF2 single point on a slab in our DFT code, with a search for lower electronic states, 3 runs (64 to 75 atoms): 26 to 692 s each on 16 vCPUs (AMD EPYC, Intel Xeon).", "r²SCAN+rVV10 single point on a slab in our DFT code, with a search for lower electronic states, 2 runs (64 to 75 atoms): 99 to 156 s each on 16 vCPUs (AMD EPYC).", "optB88-vdW single point on a slab in our DFT code, with a search for lower electronic states, 2 runs (64 to 75 atoms): 34 to 144 s each on 16 vCPUs (AMD EPYC, Intel Xeon).", "RPBE single point on a slab in our DFT code, with a search for lower electronic states, 2 runs (64 to 75 atoms): 33 to 48 s each on 16 vCPUs (AMD EPYC, Intel Xeon).", "searches for saddles and their ends with a learned potential, and not DFT (75 atoms): 22 s on one shared H100.", "rev-vdW-DF2 force constants of an adsorbate by finite differences in our DFT code, 2 runs (75 atoms): 372 to 374 s each on 16 vCPUs (AMD EPYC)."]}